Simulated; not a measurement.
{"formula": "W2N3", "space_group": "P6_3/mmc", "property": "lattice thermal conductivity", "of": {"temperature_K": 600}, "method": {"name": "the phonons' Boltzmann equation by relaxation times, with three-phonon and isotope scattering but none by electrons, and wave-like tunnelling between branches, on forces from r²SCAN+rVV10", "program": "The DFT code and phono3py 4.13, with our own scripts for the force constants", "known_error": "In our tests near 300 K, some in PBEsol, crystals that were too anharmonic for this method or had imaginary modes came out at 0.3 to 4 times the measured value."}, "notes": ["The supercells' electrons are smeared by 0.2 eV, which weakens any anomaly that comes from the Fermi surface.", "Wavevectors q are in the reciprocal axes of the conventional cell.", "The values leave out spin–orbit coupling.", "The remaining notes are on the crystal's structure and ground state.", "A real form can lie above another if it is made at high pressure or temperature. DFT can also misrank two forms, as r²SCAN puts rutile above anatase, and hcp Co above bcc."], "caution": "Some of these results are doubtful; see the notes after them.", "values": {"conductivity_W_per_m_K": null}, "structure": {"cell": {"a": 2.889, "c": 15.406}, "sites": [["W", "4f", "1/3", "2/3", 0.6553], ["N", "2c", "1/3", "2/3", 0.25], ["N", "4f", "1/3", "2/3", 0.0833]], "relaxed_in": "r²SCAN+rVV10", "starting_structure": "a calculated one from the Materials Project"}, "ground_state": {"method": "r²SCAN+rVV10", "program": "dft", "energy_above_hull_meV_per_atom": 380, "magnetic_order": "none"}, "notes_on_the_results": {"notes": ["The conductivity isn't settled, since the fitted force constants give imaginary phonons, among them one of 0.3i cm⁻¹ at q = (0, 0, 1/4) (in the Brillouin zone of P6_3/mmc), moving the atoms mostly perpendicular to c, with 90% of its kinetic energy on W and 10% on N, which may be the fit's error or a real instability.", "With the imaginary modes simply left out, phono3py gives 6.2 W/(m K) at 600 K, as a mean over directions, with principal values from 1.0 to 8.7. That is by relaxation times and tunnelling, and without four-phonon scattering. It may be far off, and counts as no value. In our test in DFT, five real crystals with modes of up to 110i cm⁻¹ came out at 0.3 to 1.9 times their measured conductivities.", "In r²SCAN+rVV10 the crystal has no gap, or one of under 0.1 eV. Heat that electrons carry, which is most of a good metal's, is left out, and so is their scattering of phonons. In our test, InAs, InSb and black phosphorus, whose calculated gaps are under 0.1 eV, came within 13% of their measured conductivities. Cu, TiC and θ-TaN came within 15% of the lattice's part in published calculations that have that scattering, but W was 4 times as high. Al was about 2 to 3.5 times as high as published even without it. TiN, HfN, TaC and NbC, which were checked for their high values, were 4 to 9 times as high as published lattice parts.", "Its harmonic spectrum, by frozen waves, leaves it unsettled whether any mode is imaginary. The lowest came out at 5i cm⁻¹ at Γ.", "The remaining notes are on the crystal's structure and ground state.", "The crystal lies 380 meV per atom above another structure of this formula, one from the Materials Project in space group Cm."]}, "run_times": {"this_property": ["Drawing of randomly displaced supercells: 1 s on 4 vCPUs (AMD EPYC).", "r²SCAN+rVV10 single point, 72 runs: from 12 s (30 atoms, 50 k-points) to 64 s (50 atoms, 105 k-points) on 16 vCPUs (AMD EPYC), summing to 30 min.", "phono3py, harmonic phonons, after a fit of force constants to given forces (10 atoms, 867 q-points): 13 s on 16 vCPUs (AMD EPYC).", "phono3py, phonon Boltzmann transport by relaxation times with three-phonon scattering, after a fit of force constants to given forces (10 atoms, 867 q-points): 77 s on 16 vCPUs (AMD EPYC).", "Together these used 8.5 vCPU-hours."]}}